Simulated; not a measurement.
{"formula": "MgAg6Zn8", "space_group": "R-3", "property": "electric field gradients and quadrupole couplings", "method": {"name": "r²SCAN", "program": "dft", "known_error": "In our tests on 74 crystals, 83 quadrupole couplings of various elements lay typically 10% from the measured ones, and within 25% four times in five, though small ones can be far off."}, "caution": "Some of these results are doubtful; see the notes after them.", "structure": {"cell": {"a": 7.329, "c": 16.048}, "sites": [["Mg", "3a", 0, 0, 0], ["Ag", "18f", 0.0249, 0.25, 0.6308], ["Zn", "6c", 0, 0, 0.2334], ["Zn", "18f", 0.0004, 0.3163, 0.1354]], "relaxed_in": "r²SCAN", "starting_structure": "a calculated one from the Alexandria database"}, "values": {"sites": null}, "ground_state": {"method": "r²SCAN", "program": "dft", "energy_above_hull_meV_per_atom": 92, "magnetic_order": "none"}, "notes_on_the_results": {"notes": ["The gradients are for atoms at rest. Vzz is the tensor's principal value of largest size, in 10²¹ V/m², and η its asymmetry. C_Q is the size of eQVzz/h, for ⁶⁷Zn, which has spin 5/2 and Q = +122 mb (Stone, IAEA, INDC(NDS)-0833, 2021). A site's number counts its element's sites in the structure's order. None is given as a value, since a gradient at Zn didn't settle.", "The gradient at Zn1 didn't settle, since its Vzz of about +0.87 changes by 0.22 on a coarser mesh of k-points.", "At Zn2, Vzz = −4.32 towards a neighbouring Ag and η = 0.85, so ⁶⁷Zn has C_Q = 12.7 MHz and its highest NQR line at 3.45 MHz.", "Vzz at other sites: Mg +2.15, Ag −5.74.", "At another element's site that isn't called unsure, a coarser mesh of k-points may change the gradient by up to a quarter, or by 0.04 × 10²¹ V/m² where it is small."]}, "run_times": {"this_property": ["r²SCAN single point with electric field gradients, 2 runs (15 atoms): 20 s (432 k-points) and 27 s (784 k-points) on 16 vCPUs (Intel Xeon)."]}}